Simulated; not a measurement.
{"formula": "Fe2N", "space_group": "P-31m", "property": "surface energy and work function", "of": {"face": "(1 1 -2 1)", "termination": "half a plane of N, with 3 Fe at 0.93 Å beneath it as cut"}, "method": {"name": "r²SCAN on a slab", "program": "dft", "known_error": "In our r²SCAN tests on four faces of Fe and Ni, work functions were 0.25 to 1.0 eV too low, and Fe's mean surface energy matched measurement; other magnets' are untested."}, "notes": ["The slab was started in the crystal's magnetic order, and no other was tried at the face.", "The surface stress is rough: in our test on one face of a metal, it went from 0.8 to 1.9 N/m with the mesh and the thickness.", "The moments are sizes, for each element's outermost atoms, however deep those lie. Each is within a sphere whose radius is about 0.4 of its atom's shortest bond, so a change in that bond at the face changes the value by that alone.", "The cut leaves half of one plane on each side, and a face that ends in a whole plane can have very different values.", "The cut breaks 48.5 Fe–Fe (2.57 to 2.88 Å) and 16.2 Fe–N (1.94 to 2.00 Å) bonds per nm², for the two new faces together.", "The slab is bare and stoichiometric. A learned potential (PET-OMat) chose its cut and starting positions, from which r²SCAN relaxed it. A reconstruction may have been missed, and no other thickness was tried.", "The remaining notes are on the crystal's structure and ground state.", "r²SCAN can give a metal moments that are too large, or that the real one lacks, and can choose the wrong order."], "caution": "The crystal's structure or ground state is in some doubt; see the notes after the results.", "structure": {"cell": {"a": 4.902, "c": 4.362}, "sites": [["Fe", "6k", 0.3426, 0, 0.2384], ["N", "1a", 0, 0, 0], ["N", "2d", "1/3", "2/3", 0.5]], "relaxed_in": "r²SCAN", "starting_structure": "a calculated one from the Materials Project", "slab": {"atoms": 90, "thickness_A": 10.5, "surface_cell": {"a": 8.72, "b": 9.94, "gamma": 90.0}}}, "values": {"surface_energy_J_per_m2": 1.14, "work_function_eV": 4.52, "tensile_surface_stress_averaged_over_directions_N_per_m": 2.2, "outer_atoms_move_out_from_slab_middle_A": {"N": -0.31}, "moment_within_spheres_of_topmost_atoms_μB": {"Fe": 2.58}, "their_moment_within_spheres_in_the_crystal_μB": {"Fe": 2.63}}, "ground_state": {"method": "r²SCAN", "program": "dft", "energy_above_hull_meV_per_atom": 108, "magnetic_order": "ferrimagnetic", "kind_of_order_is_decided_in_this_method": false}, "notes_on_the_results": {"notes": ["Another cut of this face gives 1.16 J/m², as the mean of its two sides.", "The remaining notes are on the crystal's structure and ground state.", "The magnetic order is undecided, since the lowest states are too close to rank with confidence.", "In its magnetic order, a distortion strains the crystal by up to 2.9% and shifts atoms by up to 0.07 Å, which is averaged out in the structure that is given."]}, "run_times": {"this_property": ["The learned potential PET-OMat, first guess at the structure, which DFT may not use (9 atoms): 9 s on 4 vCPUs (AMD EPYC).", "The learned potential PET-OMat, screening and relaxations of candidate slabs, 3 runs (at most 96 atoms): from 67 s (1 face) to 4.6 min (12 faces) on 16 vCPUs (AMD EPYC), summing to 6.9 min.", "r²SCAN relaxation in a fixed cell, 5 runs (spin-polarised, cell with vacuum): from 3.0 min (27 atoms, 72 k-points, 7 steps) to 6.0 min (90 atoms, 20 k-points, 7 steps) on 16 vCPUs (AMD EPYC), summing to 23 min.", "r²SCAN single point, 10 runs (spin-polarised): from 40 s (9 atoms, 2,511 k-points) to 5.5 min (90 atoms, 42 k-points, cell with vacuum) on 16 vCPUs (AMD EPYC), summing to 24 min.", "Together these used 14 vCPU-hours.", "These runs were for 5 cuts of its faces together."]}}